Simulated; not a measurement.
{"series": "Cu adatoms at steps of Zn", "what_changes": "the step", "about": "These values are gathered from the members' own records, and the series may have further members that aren't given here. A pair of members is compared in the methods that have both. The methods disagree on it if two put it in opposite orders, each by more than any stated margin, and it's otherwise too close to tell if one is within that margin. Signs are counted likewise. A percentage is null where the mean size is within the margin. Agreement between methods doesn't show that they're right.", "quantities": [{"quantity": "barrier for hopping along the step's foot, in eV", "methods_and_checks": ["Plane-wave PAW in the DFT code. Sites and paths were searched on a learned potential that was corrected to each member's first method, and were converged in every semilocal one, while any hybrid's values are single points. The steps lie only four to six rows apart, and wider terraces weren't tried. That, the slab's thinness and its k-mesh can each move a small value by a large part of itself. A barrier for hopping is the highest saddle on the lowest route that was found from the adatom's lowest site to a copy of it, less that site's energy. Against 5 measured barriers along steps, r²SCAN+rVV10's median error is 35% (0.27 eV), and against 10 measured Ehrlich–Schwoebel barriers it is 0.15 eV (120% of their mean size), with 0.68 eV the worst. PBEsol's are 39% and 136%, and RPBE's 30% and 98%. Always guessing the median measured value would err by 18% and 0.05 eV (44%), so both miss our marks. It was noticed afterwards that one measured descent probably counts from a trap at the step's brink. Counted so, r²SCAN+rVV10's median error falls to 0.10 eV (85%), which still misses. Real steps have kinks, at which descent can be easier."], "members": [{"member": "a B step (with a triangular microfacet) of Zn(0001)", "r²SCAN+rVV10": 0.352, "PBEsol": 0.358, "RPBE": 0.348}, {"member": "an A step (with a square microfacet) of Zn(0001)", "note": "Its own record lists a doubt, and the adatom is only metastable on the surface.", "r²SCAN+rVV10": 0.375, "PBEsol": 0.35, "RPBE": 0.289}], "agreement": {"margin": 0.02, "all methods": {"on_each_member's_sign": {"agree": 2, "disagree": 0}, "on_each_pair's_order": {"agree": 0, "disagree": 1}}, "PBEsol against r²SCAN+rVV10": {"on_each_member's_sign": {"agree": 2, "disagree": 0}, "on_each_pair's_order": {"agree": 0, "disagree": 0, "too_close_to_tell": 1}, "mean_difference": -0.0095, "mean_absolute_difference_as_percent_of_the_mean_size": 4.3, "mean_absolute_difference_in_changes_between_members_as_percent_of_their_mean_size": 134.8}, "RPBE against r²SCAN+rVV10": {"on_each_member's_sign": {"agree": 2, "disagree": 0}, "on_each_pair's_order": {"agree": 0, "disagree": 1}, "mean_difference": -0.045, "mean_absolute_difference_as_percent_of_the_mean_size": 12.4, "mean_absolute_difference_in_changes_between_members_as_percent_of_their_mean_size": 356.5}}}, {"quantity": "Ehrlich–Schwoebel barrier, by a hop, in eV", "methods_and_checks": ["Plane-wave PAW in the DFT code. Sites and paths were searched on a learned potential that was corrected to each member's first method, and were converged in every semilocal one, while any hybrid's values are single points. The steps lie only four to six rows apart, and wider terraces weren't tried. That, the slab's thinness and its k-mesh can each move a small value by a large part of itself. An Ehrlich–Schwoebel barrier is the descent's saddle less that of the terrace's hop. Against 5 measured barriers along steps, r²SCAN+rVV10's median error is 35% (0.27 eV), and against 10 measured Ehrlich–Schwoebel barriers it is 0.15 eV (120% of their mean size), with 0.68 eV the worst. PBEsol's are 39% and 136%, and RPBE's 30% and 98%. Always guessing the median measured value would err by 18% and 0.05 eV (44%), so both miss our marks. It was noticed afterwards that one measured descent probably counts from a trap at the step's brink. Counted so, r²SCAN+rVV10's median error falls to 0.10 eV (85%), which still misses. Real steps have kinks, at which descent can be easier."], "members": [{"member": "a B step (with a triangular microfacet) of Zn(0001)", "PBEsol": 0.027, "RPBE": -0.012}, {"member": "an A step (with a square microfacet) of Zn(0001)", "note": "Its own record lists a doubt, and the adatom is only metastable on the surface.", "r²SCAN+rVV10": -0.04, "PBEsol": -0.018, "RPBE": -0.033}]}, {"quantity": "Ehrlich–Schwoebel barrier, by exchange, in eV", "methods_and_checks": ["Plane-wave PAW in the DFT code. Sites and paths were searched on a learned potential that was corrected to each member's first method, and were converged in every semilocal one, while any hybrid's values are single points. The steps lie only four to six rows apart, and wider terraces weren't tried. That, the slab's thinness and its k-mesh can each move a small value by a large part of itself. An Ehrlich–Schwoebel barrier is the descent's saddle less that of the terrace's hop. Against 5 measured barriers along steps, r²SCAN+rVV10's median error is 35% (0.27 eV), and against 10 measured Ehrlich–Schwoebel barriers it is 0.15 eV (120% of their mean size), with 0.68 eV the worst. PBEsol's are 39% and 136%, and RPBE's 30% and 98%. Always guessing the median measured value would err by 18% and 0.05 eV (44%), so both miss our marks. It was noticed afterwards that one measured descent probably counts from a trap at the step's brink. Counted so, r²SCAN+rVV10's median error falls to 0.10 eV (85%), which still misses. Real steps have kinks, at which descent can be easier."], "members": [{"member": "a B step (with a triangular microfacet) of Zn(0001)", "PBEsol": -0.011, "RPBE": -0.012}, {"member": "an A step (with a square microfacet) of Zn(0001)", "note": "Its own record lists a doubt, and the adatom is only metastable on the surface.", "r²SCAN+rVV10": -0.04, "PBEsol": -0.035, "RPBE": -0.033}]}, {"quantity": "energy at the step's foot, from the terrace, in eV", "methods_and_checks": ["Plane-wave PAW in the DFT code. Sites and paths were searched on a learned potential that was corrected to each member's first method, and were converged in every semilocal one, while any hybrid's values are single points. The steps lie only four to six rows apart, and wider terraces weren't tried. That, the slab's thinness and its k-mesh can each move a small value by a large part of itself. It is negative where the step's foot binds the adatom more strongly than the terrace does. It wasn't checked against measurements."], "members": [{"member": "a B step (with a triangular microfacet) of Zn(0001)", "PBEsol": -1.106, "RPBE": -0.909}, {"member": "an A step (with a square microfacet) of Zn(0001)", "note": "Its own record lists a doubt, and the adatom is only metastable on the surface.", "PBEsol": -1.12, "RPBE": -0.942}]}, {"quantity": "adsorption energy at the step's foot, in eV", "methods_and_checks": ["Plane-wave PAW in the DFT code. Sites and paths were searched on a learned potential that was corrected to each member's first method, and were converged in every semilocal one, while any hybrid's values are single points. The steps lie only four to six rows apart, and wider terraces weren't tried. That, the slab's thinness and its k-mesh can each move a small value by a large part of itself. An adsorption energy is from the clean slab and the free atom, and is negative where the atom binds. Against 26 measured adsorption energies of metal atoms, nearly all on metals, r²SCAN+rVV10's median error is 26% (0.53 eV; always guessing the measured median gives 15%), and it binds too strongly in 21. That misses our mark of 10%."], "members": [{"member": "a B step (with a triangular microfacet) of Zn(0001)", "r²SCAN+rVV10": -3.557, "PBEsol": -3.532, "RPBE": -2.618}, {"member": "an A step (with a square microfacet) of Zn(0001)", "note": "Its own record lists a doubt, and the adatom is only metastable on the surface.", "r²SCAN+rVV10": -3.581, "PBEsol": -3.545, "RPBE": -2.656}], "agreement": {"margin": 0.02, "all methods": {"on_each_member's_sign": {"agree": 2, "disagree": 0}, "on_each_pair's_order": {"agree": 0, "disagree": 0, "too_close_to_tell": 1}}, "PBEsol against r²SCAN+rVV10": {"on_each_member's_sign": {"agree": 2, "disagree": 0}, "on_each_pair's_order": {"agree": 0, "disagree": 0, "too_close_to_tell": 1}, "mean_difference": 0.0305, "mean_absolute_difference_as_percent_of_the_mean_size": 0.9, "mean_absolute_difference_in_changes_between_members_as_percent_of_their_mean_size": 45.8}, "RPBE against r²SCAN+rVV10": {"on_each_member's_sign": {"agree": 2, "disagree": 0}, "on_each_pair's_order": {"agree": 1, "disagree": 0}, "mean_difference": 0.932, "mean_absolute_difference_as_percent_of_the_mean_size": 26.1, "mean_absolute_difference_in_changes_between_members_as_percent_of_their_mean_size": 58.3}}}]}